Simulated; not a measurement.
{"material": "amorphous SiO₂", "defect": "interstitial Li", "method": "These results are calculated by density functional theory, in the hybrid HSE06 unless a key names another functional. The film is modelled by 6 periodic cells, with no surface, which were chosen from 12 for a low energy, a wide gap and few dangling bonds. First the learned potential PET-MAD-S 1.6 quenched them from the melt at about 80 K/ps, with springs to keep hot anions from pairing. r²SCAN then aged each by keeping whichever of over 100 local disturbances lowered it, and r²SCAN+rVV10 relaxed it to zero stress. Plain r²SCAN then relaxed its atoms once more. Each site is a random hollow of a cell. The film only relaxes about the defect, and isn't melted or annealed with it, so an impurity that was there during growth may be bonded otherwise. The search can move the defect by a bond or more, and to another place at each charge. Our plane-wave PAW DFT code relaxed each charge at fixed volume and spin, first in r²SCAN (500 eV) from distorted starts and from the neighbouring charges' structures, and then in HSE06 (450 eV) from the best of those, at the k-point (¼, ¼, ¼), with Γ too for the band edges. Spin–orbit coupling and zero-point motion are left out. Charged cells have Kumagai and Oba's correction, and vertical levels that of Gake et al., both in our own code, with the film's dielectric constants from perturbation theory in r²SCAN, at Γ in one to three of its cells.", "known_error": "In our tests, mostly on vacancies, H and main-group guests in oxides and nitrides, a site's thermodynamic level in HSE06 moved by 0.05 eV in VASP at the same structures (root mean square), by 0.2 in a cell four times as large, and by 0.2 with 60% more starts, which moved a mean of six sites by 0.1. Most hardly moved, and a few by 1 eV or more. Those starts moved HSE06's vertical levels by 0.4 eV, and formation energies in both HSE06 and r²SCAN by 0.2, apart from two sites in Si₃N₄. Where we compared them, HSE06's gaps of such cells lay from about 1.5 eV under measured ones (SiO₂ and AlN) to about 1 over (Nb₂O₅), so whether a level near an edge is in a real film's gap isn't settled.", "check_against_measurements": "In HSE06, eleven vertical levels in amorphous oxides were 0.9 eV from measured absorption, photoemission and detrapping energies (root mean square), which misses our bar of 0.6, though an absorption also has the attraction that these leave out. The error in a change was 1.2 eV, against 2.1 for predicting none. HSE06's thermodynamic levels in two silicate glasses failed against redox potentials in melts: under 80% of pairs were in order, and changes were worse than predicting none. A melt compensates each charge and these cells don't, and the errors follow the defect's charge, by about 1 eV for each unit.", "warnings": ["Some of these results are doubtful; see the notes after them."], "definitions": "A level is the Fermi level at which two relaxed charges are equal in energy, whatever barrier lies between them. A vertical level keeps the atoms of its first charge, and has no attraction between electron and hole. Each method's edges are its own highest filled and lowest empty levels of the same cell with nothing added. They can be tail states, and they and the film's own traps can lie on the miscoordinated atoms that a fast quench leaves. U is the level at which a charge gains an electron less that at which it loses one. It is given only at sites where every carrier is on or beside the defect, and the spin on the Li changes in both steps with no bond between anions made or broken, so its mean needn't be the difference of the mean levels. A carrier counts as spread if under about half of it lies in a sphere of 15 atoms' volume. So small a cell can't hold a shallow, hydrogen-like state. A state with no unpaired electron is spin-restricted. Each method has its own state of each charge, which is the lowest that it found, except that one with a spread carrier has to be 0.7 eV lower to count, and one with a carrier trapped elsewhere 0.5 eV. Charges that weren't tried can be lower, as the film itself can trap further carriers. A bond is any contact within 0.45 Å of the covalent radii's sum that no third atom bridges at over 80°. Formation energies have the Fermi level at the method's own valence edge, and exchange atoms with bcc Li. They leave out what the glass itself gained, where undoing the defect shows a gain. If the Li held all the change, its formal valence would be the charge. An atom's spin or share is that in its Voronoi cell.", "charges_tried": ["+1", "0"], "site": "6 of 6", "place_angstrom": [1.09, 5.38, 4.18], "the_host_cells_atoms_by_number_of_bonds_in_r2scan": {"O": {"2": 72}, "Si": {"4": 36}}, "structure_before_relaxing_made_from_the_r2scan_host": {"lattice_angstrom": [[11.895, -0.315, -0.535], [-0.315, 11.763, -0.245], [-0.535, -0.245, 11.568]], "positions_angstrom": {"O1": [7.01, 2.31, 7.44], "O2": [3.79, 7.68, 5.48], "O3": [6.27, 6.72, 5.61], "O4": [5.13, 6.77, 0.76], "O5": [3.93, 9.84, 2.13], "O6": [6.2, 2.15, 0.77], "O7": [4.77, 0.91, 2.58], "O8": [8.99, 0.63, 6.83], "O9": [10.83, 5.07, 5.82], "O10": [11.4, 1.51, 8.77], "O11": [4.18, 3.23, 3.4], "O12": [0.66, 2.2, 5.0], "O13": [10.05, 10.08, 6.47], "O14": [0.04, 6.63, 8.41], "O15": [2.13, 10.5, 0.28], "O16": [8.41, 5.44, 6.81], "O17": [2.08, 1.24, 6.97], "O18": [3.14, 10.77, 6.29], "O19": [2.69, 3.73, 0.5], "O20": [10.22, 3.77, 8.01], "O21": [8.09, 3.7, -0.16], "O22": [11.34, 9.87, 0.41], "O23": [8.19, 1.07, -0.55], "O24": [7.39, 6.51, 1.95], "O25": [7.14, 1.1, 5.07], "O26": [2.71, 5.65, 10.67], "O27": [1.07, 5.8, 0.58], "O28": [11.13, 7.71, 5.82], "O29": [10.66, 0.18, 4.89], "O30": [2.34, 1.82, 2.39], "O31": [4.39, 5.68, 4.0], "O32": [10.57, 6.44, 10.13], "O33": [2.72, 7.92, 7.86], "O34": [10.15, 0.17, 10.63], "O35": [3.76, 1.35, 0.21], "O36": [8.92, 3.07, 5.81], "O37": [5.31, 3.92, 5.64], "O38": [3.78, 5.61, 7.1], "O39": [8.96, 4.37, 2.26], "O40": [5.44, 11.28, 0.52], "O41": [9.53, -0.34, 1.28], "O42": [0.64, 4.11, 9.96], "O43": [2.88, 8.02, 0.55], "O44": [6.59, 4.36, 3.34], "O45": [10.07, 8.13, 8.19], "O46": [5.7, 10.63, 5.77], "O47": [10.46, 4.79, 0.2], "O48": [4.04, 7.93, 10.1], "O49": [5.84, 2.22, 9.77], "O50": [2.49, 10.02, 9.41], "O51": [0.55, 3.34, 7.46], "O52": [8.44, 6.0, 4.28], "O53": [2.68, 3.6, 5.96], "O54": [6.37, 9.0, 1.28], "O55": [4.45, 3.1, 7.88], "O56": [3.46, 1.0, 4.77], "O57": [0.42, 8.62, 10.13], "O58": [10.0, 2.28, 0.91], "O59": [5.52, 7.82, 3.32], "O60": [1.1, 1.72, 0.12], "O61": [11.25, 7.17, 1.14], "O62": [8.12, 10.59, 4.76], "O63": [6.15, 10.86, 3.13], "O64": [8.51, 7.96, 6.07], "O65": [1.36, 9.08, 2.39], "O66": [5.13, 0.51, 7.88], "O67": [4.7, 9.65, 8.07], "O68": [0.16, 11.23, 9.79], "O69": [-0.16, 0.5, 3.05], "O70": [0.94, 11.39, 4.85], "O71": [10.65, 9.41, 2.6], "O72": [1.41, 6.48, 6.14], "Si73": [6.69, 2.12, 11.11], "Si74": [2.58, 0.16, 5.86], "Si75": [11.22, 7.31, 8.96], "Si76": [-0.22, 8.99, 2.05], "Si77": [2.59, 9.38, 1.37], "Si78": [11.45, 6.03, 0.0], "Si79": [4.05, 4.07, 6.67], "Si80": [5.48, 10.26, 1.8], "Si81": [9.93, 8.48, 6.62], "Si82": [5.12, 0.99, 1.01], "Si83": [1.14, 10.05, 10.3], "Si84": [6.65, 11.24, 4.6], "Si85": [9.39, 3.79, 0.82], "Si86": [8.01, 1.81, 6.27], "Si87": [10.57, 10.74, 1.59], "Si88": [7.88, 6.53, 5.71], "Si89": [9.61, 0.86, 0.18], "Si90": [4.62, 10.83, 6.95], "Si91": [1.51, 4.69, 11.2], "Si92": [9.32, 11.23, 5.64], "Si93": [5.01, 7.03, 4.63], "Si94": [6.11, 7.49, 1.82], "Si95": [2.91, 6.91, 6.63], "Si96": [7.85, 5.31, 2.94], "Si97": [2.47, 2.16, 0.8], "Si98": [-0.25, 3.35, 8.85], "Si99": [0.13, 0.71, 4.62], "Si100": [1.46, 2.62, 6.36], "Si101": [9.59, 4.33, 6.61], "Si102": [5.17, 4.27, 4.07], "Si103": [5.61, 2.02, 8.21], "Si104": [-0.3, 0.79, 10.53], "Si105": [3.52, 8.88, 8.88], "Si106": [3.64, 1.73, 3.36], "Si107": [3.45, 6.96, 11.27], "Si108": [-0.07, 6.61, 6.78], "Li109": [1.09, 5.38, 4.18]}}, "gap_in_hse06_ev": 7.48, "gap_in_r2scan_ev": 6.37, "levels": [{"charges": "+1/0", "above_valence_edge_in_hse06_ev": 6.76, "below_conduction_edge_in_hse06_ev": 0.72, "above_valence_edge_in_r2scan_ev": 5.8, "notes_on_hse06": ["Here the spin changes on the atoms beside the Li, and hardly on the Li itself."]}], "vertical_levels": [{"from_charge": "0", "to_charge": "+1", "above_valence_edge_in_hse06_ev": 3.87, "below_conduction_edge_in_hse06_ev": 3.62}], "states_in_hse06": [{"charge": "+1", "unpaired_electrons": 0, "lowest_of_the_charges_tried_at_fermi_levels": "below 6.76 eV", "formation_energy_in_r2scan_ev": -4.72, "correction_included_in_hse06_ev": 0.49, "bonds_of_the_added_Li": "O at 1.98, O at 2.08, O at 2.14 Å", "unpaired_electrons_tried_in_either_method": [0], "starts": {"HSE06": 1, "r²SCAN": 9}, "largest_force_ev_per_angstrom": 0.019, "relaxed_positions_of_atoms_that_moved_over_0.15_angstrom": {"O7": [4.87, 1.03, 2.6], "O19": [2.68, 3.8, 0.67], "O29": [10.72, 0.13, 5.02], "Li109": [3.0, 4.72, 2.5]}}, {"charge": "0", "unpaired_electrons": 1, "carriers": "on or beside the defect", "lowest_of_the_charges_tried_at_fermi_levels": "above 6.76 eV", "formation_energy_in_r2scan_ev": 1.07, "bonds_of_the_added_Li": "O at 1.84, O at 1.92, O at 2.05 Å", "atoms_with_most_spin": [{"atom": "Si102", "spin": 0.57, "from_the_added_atom_angstrom": 2.7, "bonds": "O at 1.68, O at 1.68, O at 1.75, O at 1.76 Å"}, {"atom": "O11", "spin": 0.11, "from_the_added_atom_angstrom": 1.8, "bonds": "Si at 1.60, Si at 1.76, Li at 1.84 Å"}, {"atom": "O44", "spin": 0.1, "from_the_added_atom_angstrom": 4.1, "bonds": "Si at 1.59, Si at 1.68 Å"}], "other_minima": [{"uncorrected_energy_over_this_in_hse06_ev": 0.27, "unpaired_electrons": 1}], "unpaired_electrons_tried_in_either_method": [1], "starts": {"HSE06": 2, "r²SCAN": 20}, "largest_force_ev_per_angstrom": 0.026, "relaxed_positions_of_atoms_that_moved_over_0.15_angstrom": {"O4": [5.25, 6.75, 0.61], "O7": [4.81, 1.17, 2.63], "O11": [3.62, 3.31, 3.6], "O24": [7.55, 6.72, 1.84], "O30": [2.27, 1.64, 2.3], "O31": [4.26, 5.51, 4.07], "O44": [6.52, 4.85, 3.33], "O52": [8.57, 6.15, 4.2], "O56": [3.36, 0.86, 4.7], "O59": [5.44, 7.65, 3.2], "O70": [0.85, 11.37, 5.01], "Si93": [5.0, 6.87, 4.54], "Si96": [7.89, 5.51, 2.88], "Si102": [5.18, 4.03, 3.93], "Li109": [2.54, 4.67, 4.22]}}], "notes_on_the_results": {"warnings": ["HSE06 often shares a hole between two O in silica, as at five of our six sites of Al there, where spin resonance finds it on one."]}}